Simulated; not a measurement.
{"material": "amorphous Ti₁O₁.₇₁N₀.₁₉ on 4H-SiC", "family": "amorphous insulators on GaN and silicon carbide", "design": {"channel": "4H-SiC", "host": "Ti", "guest": null, "share": 0.3, "nitrogen": 0.1}, "what": "one periodic stack of amorphous Ti₁O₁.₇₁N₀.₁₉ and 4H-SiC(0001), with two interfaces", "formula": "Ti34C120H24N8O68Si120", "method": "Quenched from the melt with the learned potential PET-MAD, and partly relaxed in r²SCAN with the channel's inner planes held. The barriers use this stack's line-up, HSE06 edges for the channel, and dielectric-dependent PBE0 edges for the vibrating glass. The channel is two mirrored halves, whose backs are capped with hydrogen and face each other across a gap.", "check_against_measurements": {"summary": "Barriers for holes were compared with 18 photoemission values from three groups, mostly of simple oxides on GaN. A change of insulator within one group's values was 0.63 eV off, against 1.03 eV for predicting no change, but among the metal oxides alone it was hardly better than predicting no change. Barriers for electrons failed the same check (1.6 eV off, no better than no change), and oxynitrides, the interface's own dipole and the other properties are unchecked.", "properties": {"barrier for holes": {"bar": "missed, with an error in a change of 0.63 eV, where 0.5 was allowed and predicting no change gives 1.03", "least_change_taken_as_resolved": "0.65 eV"}}, "failed": {"barrier for electrons": "an error in a change of 1.63 eV, against a bar of 0.50 and 1.60 for predicting no change"}}, "known_limit": "Against 12 measured cases on GaN and SiC, ten of this method's conduction edges were within about 0.8 eV, as often high as low. MgO's was about 3 eV too low, and that of an oxide of Al and Ti 1.5 eV too high. So a change in the barrier for electrons between insulators was no better than predicting none.", "caveats": ["By our own rule, a cell is partly crystallised if its cations' strongest Bragg peak is over half a perfect crystal's. Glassy ones have 0.15 to 0.4 of it, and some lie between.", "The hybrid's gaps of these glasses can miss those of real films by about 2 eV either way. Silica's is 9.9 eV against a measured 8.9 (Afanas'ev and Stesmans, 2000), and MgO's barriers on GaN are 2.3 eV for holes and 0.1 for electrons, against a measured 1.2 and 2.8 (Supardan and colleagues, 2019)."], "quench_ps": 13.8, "partly_crystallised": false, "strongest_bragg_peak_of_the_cations": 0.434, "barriers_ev": {"electrons": -0.892, "holes": 1.664}, "r2scan_gap_at_one_k_point_ev": 1.335, "largest_force_left_ev_angstrom": 0.088, "structure_from_learned_potential": {"lattice_angstrom": [[9.228, 5.328, 0.0], [-9.228, 5.328, 0.0], [0.0, 0.0, 43.99]], "sites_fractional": [["Si", 0.9917, 0.5025, 0.6266], ["Si", 0.1689, 0.8447, 0.6232], ["Si", 0.005, 0.0081, 0.623], ["Si", 0.1662, 0.3392, 0.6222], ["Si", 0.335, 0.6741, 0.6239], ["Si", 0.3337, 0.1772, 0.6212], ["Si", 0.5027, 0.5058, 0.6227], ["Si", 0.6622, 0.8404, 0.6243], ["Si", 0.5004, 0.0101, 0.6194], ["Si", 0.6664, 0.3403, 0.6229], ["Si", 0.8393, 0.6815, 0.625], ["Si", 0.8346, 0.1706, 0.6225], ["C", 0.1639, 0.6705, 0.6117], ["C", 0.3322, 0.0077, 0.6071], ["C", 0.1663, 0.1735, 0.6074], ["C", 0.3348, 0.5069, 0.6093], ["C", 0.4984, 0.8394, 0.608], ["C", 0.5018, 0.3397, 0.6076], ["C", 0.6693, 0.6758, 0.6102], ["C", 0.8337, 0.0027, 0.6095], ["C", 0.6709, 0.1752, 0.608], ["C", 0.8329, 0.5095, 0.6099], ["C", 0.0027, 0.8412, 0.6084], ["C", 0.9992, 0.3406, 0.6095], ["Si", 0.1656, 0.6668, 0.567], ["Si", 0.3324, 0.0009, 0.565], ["Si", 0.1663, 0.1674, 0.5653], ["Si", 0.3336, 0.5012, 0.5661], ["Si", 0.4997, 0.8337, 0.5655], ["Si", 0.5004, 0.3343, 0.5653], ["Si", 0.6677, 0.6685, 0.5665], ["Si", 0.8333, 0.9999, 0.5662], ["Si", 0.6679, 0.1685, 0.5654], ["Si", 0.8335, 0.5022, 0.5666], ["Si", 0.0003, 0.8344, 0.5658], ["Si", 0.9997, 0.335, 0.5662], ["C", 0.1667, 0.5, 0.5515], ["C", 0.3333, 0.8333, 0.5515], ["C", 0.1667, 1.0, 0.5515], ["C", 0.3333, 0.3333, 0.5515], ["C", 0.5, 0.6667, 0.5515], ["C", 0.5, 0.1667, 0.5515], ["C", 0.6667, 0.5, 0.5515], ["C", 0.8333, 0.8333, 0.5515], ["C", 0.6667, 1.0, 0.5515], ["C", 0.8333, 0.3333, 0.5515], ["C", 0.0, 0.6667, 0.5515], ["C", 0.0, 0.1667, 0.5515], ["Si", 0.1667, 0.5, 0.5085], ["Si", 0.3333, 0.8333, 0.5085], ["Si", 0.1667, 1.0, 0.5085], ["Si", 0.3333, 0.3333, 0.5085], ["Si", 0.5, 0.6667, 0.5085], ["Si", 0.5, 0.1667, 0.5085], ["Si", 0.6667, 0.5, 0.5085], ["Si", 0.8333, 0.8333, 0.5085], ["Si", 0.6667, 1.0, 0.5085], ["Si", 0.8333, 0.3333, 0.5085], ["Si", 0.0, 0.6667, 0.5085], ["Si", 0.0, 0.1667, 0.5085], ["C", 0.1667, 0.6667, 0.4942], ["C", 0.3333, 0.0, 0.4942], ["C", 0.1667, 0.1667, 0.4942], ["C", 0.3333, 0.5, 0.4942], ["C", 0.5, 0.8333, 0.4942], ["C", 0.5, 0.3333, 0.4942], ["C", 0.6667, 0.6667, 0.4942], ["C", 0.8333, 0.0, 0.4942], ["C", 0.6667, 0.1667, 0.4942], ["C", 0.8333, 0.5, 0.4942], ["C", 0.0, 0.8333, 0.4942], ["C", 0.0, 0.3333, 0.4942], ["Si", 0.1667, 0.6667, 0.4512], ["Si", 0.3333, 0.0, 0.4512], ["Si", 0.1667, 0.1667, 0.4512], ["Si", 0.3333, 0.5, 0.4512], ["Si", 0.5, 0.8333, 0.4512], ["Si", 0.5, 0.3333, 0.4512], ["Si", 0.6667, 0.6667, 0.4512], ["Si", 0.8333, 0.0, 0.4512], ["Si", 0.6667, 0.1667, 0.4512], ["Si", 0.8333, 0.5, 0.4512], ["Si", 0.0, 0.8333, 0.4512], ["Si", 0.0, 0.3333, 0.4512], ["C", 1.0, 0.5, 0.4371], ["C", 0.1667, 0.8333, 0.4371], ["C", 0.0, 0.0, 0.4371], ["C", 0.1667, 0.3333, 0.4371], ["C", 0.3333, 0.6667, 0.4371], ["C", 0.3333, 0.1667, 0.4371], ["C", 0.5, 0.5, 0.4371], ["C", 0.6667, 0.8333, 0.4371], ["C", 0.5, 1.0, 0.4371], ["C", 0.6667, 0.3333, 0.4371], ["C", 0.8333, 0.6667, 0.4371], ["C", 0.8333, 0.1667, 0.4371], ["Si", 1.0, 0.5, 0.394], ["Si", 0.1667, 0.8333, 0.394], ["Si", 0.0, 0.0, 0.394], ["Si", 0.1667, 0.3333, 0.394], ["Si", 0.3333, 0.6667, 0.394], ["Si", 0.3333, 0.1667, 0.394], ["Si", 0.5, 0.5, 0.394], ["Si", 0.6667, 0.8333, 0.394], ["Si", 0.5, 1.0, 0.394], ["Si", 0.6667, 0.3333, 0.394], ["Si", 0.8333, 0.6667, 0.394], ["Si", 0.8333, 0.1667, 0.394], ["C", 0.1667, 0.6667, 0.3797], ["C", 0.3333, 0.0, 0.3797], ["C", 0.1667, 0.1667, 0.3797], ["C", 0.3333, 0.5, 0.3797], ["C", 0.5, 0.8333, 0.3797], ["C", 0.5, 0.3333, 0.3797], ["C", 0.6667, 0.6667, 0.3797], ["C", 0.8333, 0.0, 0.3797], ["C", 0.6667, 0.1667, 0.3797], ["C", 0.8333, 0.5, 0.3797], ["C", 0.0, 0.8333, 0.3797], ["C", 0.0, 0.3333, 0.3797], ["H", 0.1667, 0.6667, 0.3554], ["H", 0.3333, 0.0, 0.3554], ["H", 0.1667, 0.1667, 0.3554], ["H", 0.3333, 0.5, 0.3554], ["H", 0.5, 0.8333, 0.3554], ["H", 0.5, 0.3333, 0.3554], ["H", 0.6667, 0.6667, 0.3554], ["H", 0.8333, 0.0, 0.3554], ["H", 0.6667, 0.1667, 0.3554], ["H", 0.8333, 0.5, 0.3554], ["H", 0.0, 0.8333, 0.3554], ["H", 0.0, 0.3333, 0.3554], ["Si", 0.0031, 0.5023, 0.9993], ["Si", 0.1661, 0.8359, 0.9993], ["Si", 0.9967, 0.0016, 0.9991], ["Si", 0.1663, 0.3342, 0.9996], ["Si", 0.3337, 0.6665, 0.9994], ["Si", 0.3272, 0.1646, 0.9982], ["Si", 0.5012, 0.5023, 0.9994], ["Si", 0.6651, 0.8331, 0.9999], ["Si", 0.4964, 0.0002, 0.0002], ["Si", 0.6641, 0.337, 0.0002], ["Si", 0.8376, 0.6694, 0.0011], ["Si", 0.826, 0.1633, 0.9982], ["C", 0.1679, 0.6686, 0.0139], ["C", 0.3316, 0.0012, 0.014], ["C", 0.1645, 0.1681, 0.014], ["C", 0.3342, 0.5006, 0.0141], ["C", 0.4986, 0.8336, 0.0141], ["C", 0.4955, 0.333, 0.0135], ["C", 0.6682, 0.6673, 0.0142], ["C", 0.8297, 0.0004, 0.0138], ["C", 0.6639, 0.1686, 0.0138], ["C", 0.8354, 0.5008, 0.0143], ["C", 0.0001, 0.8356, 0.0146], ["C", 0.9964, 0.3316, 0.0127], ["Si", 0.167, 0.6672, 0.0569], ["Si", 0.3329, 0.0003, 0.0569], ["Si", 0.1665, 0.167, 0.0568], ["Si", 0.3337, 0.4999, 0.057], ["Si", 0.4995, 0.8333, 0.057], ["Si", 0.4985, 0.3329, 0.0568], ["Si", 0.667, 0.6669, 0.0572], ["Si", 0.8328, 0.0003, 0.0568], ["Si", 0.6663, 0.1671, 0.0569], ["Si", 0.8342, 0.5002, 0.0572], ["Si", 0.0001, 0.8339, 0.0572], ["Si", 0.999, 0.3326, 0.0565], ["C", 0.1667, 0.5, 0.0714], ["C", 0.3333, 0.8333, 0.0714], ["C", 0.1667, 1.0, 0.0714], ["C", 0.3333, 0.3333, 0.0714], ["C", 0.5, 0.6667, 0.0714], ["C", 0.5, 0.1667, 0.0714], ["C", 0.6667, 0.5, 0.0714], ["C", 0.8333, 0.8333, 0.0714], ["C", 0.6667, 1.0, 0.0714], ["C", 0.8333, 0.3333, 0.0714], ["C", 0.0, 0.6667, 0.0714], ["C", 0.0, 0.1667, 0.0714], ["Si", 0.1667, 0.5, 0.1145], ["Si", 0.3333, 0.8333, 0.1145], ["Si", 0.1667, 1.0, 0.1145], ["Si", 0.3333, 0.3333, 0.1145], ["Si", 0.5, 0.6667, 0.1145], ["Si", 0.5, 0.1667, 0.1145], ["Si", 0.6667, 0.5, 0.1145], ["Si", 0.8333, 0.8333, 0.1145], ["Si", 0.6667, 1.0, 0.1145], ["Si", 0.8333, 0.3333, 0.1145], ["Si", 0.0, 0.6667, 0.1145], ["Si", 0.0, 0.1667, 0.1145], ["C", 0.1667, 0.6667, 0.1288], ["C", 0.3333, 0.0, 0.1288], ["C", 0.1667, 0.1667, 0.1288], ["C", 0.3333, 0.5, 0.1288], ["C", 0.5, 0.8333, 0.1288], ["C", 0.5, 0.3333, 0.1288], ["C", 0.6667, 0.6667, 0.1288], ["C", 0.8333, 0.0, 0.1288], ["C", 0.6667, 0.1667, 0.1288], ["C", 0.8333, 0.5, 0.1288], ["C", 0.0, 0.8333, 0.1288], ["C", 0.0, 0.3333, 0.1288], ["Si", 0.1667, 0.6667, 0.1717], ["Si", 0.3333, 0.0, 0.1717], ["Si", 0.1667, 0.1667, 0.1717], ["Si", 0.3333, 0.5, 0.1717], ["Si", 0.5, 0.8333, 0.1717], ["Si", 0.5, 0.3333, 0.1717], ["Si", 0.6667, 0.6667, 0.1717], ["Si", 0.8333, 0.0, 0.1717], ["Si", 0.6667, 0.1667, 0.1717], ["Si", 0.8333, 0.5, 0.1717], ["Si", 0.0, 0.8333, 0.1717], ["Si", 0.0, 0.3333, 0.1717], ["C", 1.0, 0.5, 0.1859], ["C", 0.1667, 0.8333, 0.1859], ["C", 0.0, 0.0, 0.1859], ["C", 0.1667, 0.3333, 0.1859], ["C", 0.3333, 0.6667, 0.1859], ["C", 0.3333, 0.1667, 0.1859], ["C", 0.5, 0.5, 0.1859], ["C", 0.6667, 0.8333, 0.1859], ["C", 0.5, 1.0, 0.1859], ["C", 0.6667, 0.3333, 0.1859], ["C", 0.8333, 0.6667, 0.1859], ["C", 0.8333, 0.1667, 0.1859], ["Si", 1.0, 0.5, 0.2289], ["Si", 0.1667, 0.8333, 0.2289], ["Si", 0.0, 0.0, 0.2289], ["Si", 0.1667, 0.3333, 0.2289], ["Si", 0.3333, 0.6667, 0.2289], ["Si", 0.3333, 0.1667, 0.2289], ["Si", 0.5, 0.5, 0.2289], ["Si", 0.6667, 0.8333, 0.2289], ["Si", 0.5, 1.0, 0.2289], ["Si", 0.6667, 0.3333, 0.2289], ["Si", 0.8333, 0.6667, 0.2289], ["Si", 0.8333, 0.1667, 0.2289], ["C", 0.1667, 0.6667, 0.2433], ["C", 0.3333, 0.0, 0.2433], ["C", 0.1667, 0.1667, 0.2433], ["C", 0.3333, 0.5, 0.2433], ["C", 0.5, 0.8333, 0.2433], ["C", 0.5, 0.3333, 0.2433], ["C", 0.6667, 0.6667, 0.2433], ["C", 0.8333, 0.0, 0.2433], ["C", 0.6667, 0.1667, 0.2433], ["C", 0.8333, 0.5, 0.2433], ["C", 0.0, 0.8333, 0.2433], ["C", 0.0, 0.3333, 0.2433], ["H", 0.1667, 0.6667, 0.2676], ["H", 0.3333, 0.0, 0.2676], ["H", 0.1667, 0.1667, 0.2676], ["H", 0.3333, 0.5, 0.2676], ["H", 0.5, 0.8333, 0.2676], ["H", 0.5, 0.3333, 0.2676], ["H", 0.6667, 0.6667, 0.2676], ["H", 0.8333, 0.0, 0.2676], ["H", 0.6667, 0.1667, 0.2676], ["H", 0.8333, 0.5, 0.2676], ["H", 0.0, 0.8333, 0.2676], ["H", 0.0, 0.3333, 0.2676], ["Ti", 0.2616, 0.7994, 0.7339], ["O", 0.8705, 0.7206, 0.6622], ["O", 0.6769, 0.4663, 0.7079], ["O", 0.18, 0.8766, 0.6604], ["O", 0.1664, 0.8311, 0.8261], ["Ti", 0.5092, 0.3693, 0.6872], ["Ti", 0.0105, 0.4113, 0.838], ["N", 0.1543, 0.8373, 0.9604], ["O", 0.8339, 0.5065, 0.9135], ["O", 0.5515, 0.8572, 0.9119], ["O", 0.0416, 0.0103, 0.8239], ["O", 0.0974, 0.779, 0.7152], ["Ti", 0.2076, 0.6797, 0.8079], ["O", 0.7769, 0.1071, 0.8947], ["O", 0.6143, 0.163, 0.7681], ["O", 0.8723, 0.9591, 0.7052], ["Ti", 0.8119, 0.4209, 0.6952], ["O", 0.3647, 0.2027, 0.7771], ["O", 0.5794, 0.633, 0.8237], ["O", 0.6457, 0.4129, 0.8044], ["O", 0.8566, 0.684, 0.7857], ["O", 0.9124, 0.5118, 0.7321], ["O", 0.6609, 0.3431, 0.66], ["O", 0.335, 0.6507, 0.9621], ["O", 0.5247, 0.5075, 0.7621], ["Ti", 0.3535, 0.033, 0.6785], ["O", 0.1624, 0.0447, 0.7117], ["O", 0.6514, 0.8218, 0.9628], ["O", 0.461, 0.144, 0.8331], ["O", 0.1505, 0.6938, 0.7675], ["O", 0.8575, 0.7515, 0.7271], ["Ti", 0.1777, 0.4927, 0.9365], ["Ti", 0.5599, 0.0904, 0.7306], ["Ti", 0.4302, 0.6084, 0.7559], ["O", 0.012, 0.2375, 0.7163], ["Ti", 0.3213, 0.6999, 0.8847], ["O", 0.637, 0.8459, 0.6611], ["Ti", 0.1084, 0.2036, 0.8168], ["O", 0.0097, 0.337, 0.9108], ["O", 0.6561, 0.9702, 0.72], ["Ti", 0.5364, 0.6825, 0.9339], ["N", 0.3366, 0.1906, 0.6605], ["Ti", 0.487, 0.7865, 0.6904], ["O", 0.1065, 0.1605, 0.7707], ["O", 0.3072, 0.1483, 0.9614], ["Ti", 0.6974, 0.5187, 0.9392], ["O", 0.8448, 0.6582, 0.9629], ["O", 0.8535, 0.3648, 0.8616], ["Ti", 0.8465, 0.7572, 0.8875], ["Ti", 0.8343, 0.1147, 0.6986], ["Ti", 0.3699, 0.5428, 0.8342], ["N", 0.664, 0.6462, 0.9107], ["Ti", 0.68, 0.9232, 0.8753], ["O", 0.4142, 0.8721, 0.8126], ["Ti", 0.2139, 0.0598, 0.7547], ["O", 0.4105, 0.9131, 0.7036], ["N", 0.8529, 0.9298, 0.8813], ["O", 0.0182, 0.3077, 0.7994], ["O", 0.3477, 0.9791, 0.7514], ["Ti", 0.9942, 0.8267, 0.8159], ["O", 0.1635, 0.327, 0.659], ["Ti", 0.9825, 0.8629, 0.6914], ["O", 0.4938, 0.0285, 0.6559], ["Ti", 0.6562, 0.5787, 0.7927], ["O", 0.0243, 0.5179, 0.9616], ["Ti", 0.5652, 0.8121, 0.811], ["O", 0.8354, 0.1597, 0.6595], ["O", 0.4996, 0.9997, 0.9629], ["N", 0.2081, 0.5691, 0.8496], ["O", 0.6426, 0.2077, 0.9162], ["O", 0.1598, 0.6451, 0.9118], ["Ti", 0.9633, 0.6811, 0.7495], ["O", 0.5672, 0.6876, 0.7142], ["N", 0.3572, 0.6254, 0.7973], ["O", 0.4835, 0.7326, 0.8587], ["O", 0.7972, 0.1469, 0.9609], ["N", 0.9989, 0.0032, 0.961], ["O", 0.0145, 0.8178, 0.9098], ["O", 0.6929, 0.9656, 0.8336], ["O", 0.5125, 0.5002, 0.6593], ["O", 0.1283, 0.1288, 0.9047], ["Ti", 0.5237, 0.2268, 0.7955], ["O", 0.0274, 0.0181, 0.6602], ["Ti", 0.9849, 0.1487, 0.8916], ["O", 0.3429, 0.3426, 0.7078], ["O", 0.2376, 0.4456, 0.7525], ["Ti", 0.8291, 0.3297, 0.9019], ["O", 0.352, 0.6909, 0.7274], ["O", 0.5243, 0.5232, 0.9615], ["O", 0.877, 0.7243, 0.8471], ["O", 0.3452, 0.5626, 0.9101], ["Ti", 0.1917, 0.2149, 0.6867], ["Ti", 0.0704, 0.3, 0.7571], ["O", 0.7477, 0.233, 0.7105], ["Ti", 0.3546, 0.9551, 0.8409], ["O", 0.957, 0.486, 0.6635], ["Ti", 0.0383, 0.6902, 0.9362], ["O", 0.3514, 0.6859, 0.6613], ["O", 0.0117, 0.5426, 0.8123], ["O", 0.027, 0.2335, 0.853], ["O", 0.3545, 0.8885, 0.8778], ["N", 0.6326, 0.793, 0.7721], ["O", 0.289, 0.3461, 0.8265], ["Ti", 0.6397, 0.0534, 0.9346], ["O", 0.1709, 0.356, 0.9624], ["Ti", 0.7235, 0.825, 0.7334], ["Ti", 0.1387, 0.0138, 0.9391], ["O", 0.6612, 0.3631, 0.9638], ["O", 0.4761, 0.1767, 0.7083], ["O", 0.0812, 0.8989, 0.7718]]}, "structure_after_r2scan": {"lattice_angstrom": [[9.228, 5.328, 0.0], [-9.228, 5.328, 0.0], [0.0, 0.0, 43.99]], "sites_fractional": [["Si", 0.9914, 0.4968, 0.6265], ["Si", 0.1674, 0.8391, 0.6233], ["Si", 0.0046, 0.0035, 0.6231], ["Si", 0.1666, 0.3341, 0.6227], ["Si", 0.3352, 0.6684, 0.6238], ["Si", 0.3338, 0.1716, 0.6214], ["Si", 0.5026, 0.5004, 0.6231], ["Si", 0.6632, 0.8371, 0.6243], ["Si", 0.4992, 0.0052, 0.6199], ["Si", 0.6659, 0.3342, 0.6226], ["Si", 0.8383, 0.6754, 0.6244], ["Si", 0.8349, 0.166, 0.6223], ["C", 0.164, 0.6662, 0.612], ["C", 0.3313, 0.0026, 0.6072], ["C", 0.1665, 0.1693, 0.6077], ["C", 0.3348, 0.5019, 0.6095], ["C", 0.4985, 0.8356, 0.6084], ["C", 0.5016, 0.3353, 0.6077], ["C", 0.6683, 0.6714, 0.6105], ["C", 0.8339, 0.9989, 0.6094], ["C", 0.6703, 0.1699, 0.6082], ["C", 0.8324, 0.5043, 0.6099], ["C", 0.002, 0.8368, 0.6084], ["C", 0.9999, 0.3363, 0.6097], ["Si", 0.1656, 0.666, 0.567], ["Si", 0.3322, 0.0001, 0.565], ["Si", 0.1665, 0.1668, 0.5654], ["Si", 0.3336, 0.5002, 0.5661], ["Si", 0.4997, 0.8332, 0.5656], ["Si", 0.5003, 0.3335, 0.5654], ["Si", 0.6673, 0.6677, 0.5665], ["Si", 0.8333, 0.9991, 0.5661], ["Si", 0.6677, 0.1675, 0.5654], ["Si", 0.8333, 0.5011, 0.5664], ["Si", 0.0003, 0.8339, 0.5657], ["Si", 1.0, 0.3343, 0.5663], ["C", 0.1667, 0.5, 0.5515], ["C", 0.3333, 0.8333, 0.5515], ["C", 0.1667, 1.0, 0.5515], ["C", 0.3333, 0.3333, 0.5515], ["C", 0.5, 0.6667, 0.5515], ["C", 0.5, 0.1667, 0.5515], ["C", 0.6667, 0.5, 0.5515], ["C", 0.8333, 0.8333, 0.5515], ["C", 0.6667, 1.0, 0.5515], ["C", 0.8333, 0.3333, 0.5515], ["C", 0.0, 0.6667, 0.5515], ["C", 0.0, 0.1667, 0.5515], ["Si", 0.1667, 0.5, 0.5085], ["Si", 0.3333, 0.8333, 0.5085], ["Si", 0.1667, 1.0, 0.5085], ["Si", 0.3333, 0.3333, 0.5085], ["Si", 0.5, 0.6667, 0.5085], ["Si", 0.5, 0.1667, 0.5085], ["Si", 0.6667, 0.5, 0.5085], ["Si", 0.8333, 0.8333, 0.5085], ["Si", 0.6667, 1.0, 0.5085], ["Si", 0.8333, 0.3333, 0.5085], ["Si", 0.0, 0.6667, 0.5085], ["Si", 0.0, 0.1667, 0.5085], ["C", 0.1667, 0.6667, 0.4942], ["C", 0.3333, 0.0, 0.4942], ["C", 0.1667, 0.1667, 0.4942], ["C", 0.3333, 0.5, 0.4942], ["C", 0.5, 0.8333, 0.4942], ["C", 0.5, 0.3333, 0.4942], ["C", 0.6667, 0.6667, 0.4942], ["C", 0.8333, 0.0, 0.4942], ["C", 0.6667, 0.1667, 0.4942], ["C", 0.8333, 0.5, 0.4942], ["C", 0.0, 0.8333, 0.4942], ["C", 0.0, 0.3333, 0.4942], ["Si", 0.1667, 0.6667, 0.4512], ["Si", 0.3333, 0.0, 0.4512], ["Si", 0.1667, 0.1667, 0.4512], ["Si", 0.3333, 0.5, 0.4512], ["Si", 0.5, 0.8333, 0.4512], ["Si", 0.5, 0.3333, 0.4512], ["Si", 0.6667, 0.6667, 0.4512], ["Si", 0.8333, 0.0, 0.4512], ["Si", 0.6667, 0.1667, 0.4512], ["Si", 0.8333, 0.5, 0.4512], ["Si", 0.0, 0.8333, 0.4512], ["Si", 0.0, 0.3333, 0.4512], ["C", 1.0, 0.5, 0.4371], ["C", 0.1667, 0.8333, 0.4371], ["C", 0.0, 0.0, 0.4371], ["C", 0.1667, 0.3333, 0.4371], ["C", 0.3333, 0.6667, 0.4371], ["C", 0.3333, 0.1667, 0.4371], ["C", 0.5, 0.5, 0.4371], ["C", 0.6667, 0.8333, 0.4371], ["C", 0.5, 1.0, 0.4371], ["C", 0.6667, 0.3333, 0.4371], ["C", 0.8333, 0.6667, 0.4371], ["C", 0.8333, 0.1667, 0.4371], ["Si", 1.0, 0.5, 0.394], ["Si", 0.1667, 0.8333, 0.394], ["Si", 0.0, 0.0, 0.394], ["Si", 0.1667, 0.3333, 0.394], ["Si", 0.3333, 0.6667, 0.394], ["Si", 0.3333, 0.1667, 0.394], ["Si", 0.5, 0.5, 0.394], ["Si", 0.6667, 0.8333, 0.394], ["Si", 0.5, 1.0, 0.394], ["Si", 0.6667, 0.3333, 0.394], ["Si", 0.8333, 0.6667, 0.394], ["Si", 0.8333, 0.1667, 0.394], ["C", 0.1667, 0.6667, 0.3797], ["C", 0.3333, 0.0, 0.3797], ["C", 0.1667, 0.1667, 0.3797], ["C", 0.3333, 0.5, 0.3797], ["C", 0.5, 0.8333, 0.3797], ["C", 0.5, 0.3333, 0.3797], ["C", 0.6667, 0.6667, 0.3797], ["C", 0.8333, 0.0, 0.3797], ["C", 0.6667, 0.1667, 0.3797], ["C", 0.8333, 0.5, 0.3797], ["C", 0.0, 0.8333, 0.3797], ["C", 0.0, 0.3333, 0.3797], ["H", 0.1667, 0.6667, 0.3554], ["H", 0.3333, 0.0, 0.3554], ["H", 0.1667, 0.1667, 0.3554], ["H", 0.3333, 0.5, 0.3554], ["H", 0.5, 0.8333, 0.3554], ["H", 0.5, 0.3333, 0.3554], ["H", 0.6667, 0.6667, 0.3554], ["H", 0.8333, 0.0, 0.3554], ["H", 0.6667, 0.1667, 0.3554], ["H", 0.8333, 0.5, 0.3554], ["H", 0.0, 0.8333, 0.3554], ["H", 0.0, 0.3333, 0.3554], ["Si", 0.0033, 0.4983, 0.9999], ["Si", 0.1666, 0.8316, 0.9997], ["Si", 0.9977, 0.9974, 0.9993], ["Si", 0.1668, 0.3302, 0.0004], ["Si", 0.3333, 0.6623, 0.0], ["Si", 0.3278, 0.1607, 0.9987], ["Si", 0.5025, 0.4989, 0.9997], ["Si", 0.6653, 0.8292, 1.0], ["Si", 0.4974, 0.9966, 0.0003], ["Si", 0.6641, 0.3323, 0.0007], ["Si", 0.8378, 0.6649, 0.0012], ["Si", 0.8271, 0.1596, 0.9988], ["C", 0.1679, 0.6649, 0.0142], ["C", 0.3326, 0.9978, 0.0141], ["C", 0.1649, 0.1644, 0.0142], ["C", 0.3351, 0.4974, 0.0142], ["C", 0.4988, 0.8301, 0.0141], ["C", 0.4959, 0.3297, 0.0136], ["C", 0.6692, 0.6645, 0.0141], ["C", 0.8306, 0.9968, 0.0138], ["C", 0.6646, 0.1651, 0.0138], ["C", 0.8354, 0.497, 0.0144], ["C", 0.0003, 0.8319, 0.0146], ["C", 0.997, 0.3283, 0.013], ["Si", 0.167, 0.6667, 0.0571], ["Si", 0.333, 0.9995, 0.0569], ["Si", 0.1664, 0.1663, 0.0569], ["Si", 0.334, 0.4994, 0.0571], ["Si", 0.4994, 0.8326, 0.0571], ["Si", 0.4984, 0.3323, 0.0568], ["Si", 0.6673, 0.6665, 0.0572], ["Si", 0.8329, 0.9995, 0.0568], ["Si", 0.6663, 0.1664, 0.057], ["Si", 0.8341, 0.4995, 0.0573], ["Si", 0.0, 0.8331, 0.0572], ["Si", 0.9989, 0.3319, 0.0567], ["C", 0.1667, 0.5, 0.0714], ["C", 0.3333, 0.8333, 0.0714], ["C", 0.1667, 1.0, 0.0714], ["C", 0.3333, 0.3333, 0.0714], ["C", 0.5, 0.6667, 0.0714], ["C", 0.5, 0.1667, 0.0714], ["C", 0.6667, 0.5, 0.0714], ["C", 0.8333, 0.8333, 0.0714], ["C", 0.6667, 1.0, 0.0714], ["C", 0.8333, 0.3333, 0.0714], ["C", 0.0, 0.6667, 0.0714], ["C", 0.0, 0.1667, 0.0714], ["Si", 0.1667, 0.5, 0.1145], ["Si", 0.3333, 0.8333, 0.1145], ["Si", 0.1667, 1.0, 0.1145], ["Si", 0.3333, 0.3333, 0.1145], ["Si", 0.5, 0.6667, 0.1145], ["Si", 0.5, 0.1667, 0.1145], ["Si", 0.6667, 0.5, 0.1145], ["Si", 0.8333, 0.8333, 0.1145], ["Si", 0.6667, 1.0, 0.1145], ["Si", 0.8333, 0.3333, 0.1145], ["Si", 0.0, 0.6667, 0.1145], ["Si", 0.0, 0.1667, 0.1145], ["C", 0.1667, 0.6667, 0.1288], ["C", 0.3333, 0.0, 0.1288], ["C", 0.1667, 0.1667, 0.1288], ["C", 0.3333, 0.5, 0.1288], ["C", 0.5, 0.8333, 0.1288], ["C", 0.5, 0.3333, 0.1288], ["C", 0.6667, 0.6667, 0.1288], ["C", 0.8333, 0.0, 0.1288], ["C", 0.6667, 0.1667, 0.1288], ["C", 0.8333, 0.5, 0.1288], ["C", 0.0, 0.8333, 0.1288], ["C", 0.0, 0.3333, 0.1288], ["Si", 0.1667, 0.6667, 0.1717], ["Si", 0.3333, 0.0, 0.1717], ["Si", 0.1667, 0.1667, 0.1717], ["Si", 0.3333, 0.5, 0.1717], ["Si", 0.5, 0.8333, 0.1717], ["Si", 0.5, 0.3333, 0.1717], ["Si", 0.6667, 0.6667, 0.1717], ["Si", 0.8333, 0.0, 0.1717], ["Si", 0.6667, 0.1667, 0.1717], ["Si", 0.8333, 0.5, 0.1717], ["Si", 0.0, 0.8333, 0.1717], ["Si", 0.0, 0.3333, 0.1717], ["C", 1.0, 0.5, 0.1859], ["C", 0.1667, 0.8333, 0.1859], ["C", 0.0, 0.0, 0.1859], ["C", 0.1667, 0.3333, 0.1859], ["C", 0.3333, 0.6667, 0.1859], ["C", 0.3333, 0.1667, 0.1859], ["C", 0.5, 0.5, 0.1859], ["C", 0.6667, 0.8333, 0.1859], ["C", 0.5, 1.0, 0.1859], ["C", 0.6667, 0.3333, 0.1859], ["C", 0.8333, 0.6667, 0.1859], ["C", 0.8333, 0.1667, 0.1859], ["Si", 1.0, 0.5, 0.2289], ["Si", 0.1667, 0.8333, 0.2289], ["Si", 0.0, 0.0, 0.2289], ["Si", 0.1667, 0.3333, 0.2289], ["Si", 0.3333, 0.6667, 0.2289], ["Si", 0.3333, 0.1667, 0.2289], ["Si", 0.5, 0.5, 0.2289], ["Si", 0.6667, 0.8333, 0.2289], ["Si", 0.5, 1.0, 0.2289], ["Si", 0.6667, 0.3333, 0.2289], ["Si", 0.8333, 0.6667, 0.2289], ["Si", 0.8333, 0.1667, 0.2289], ["C", 0.1667, 0.6667, 0.2433], ["C", 0.3333, 0.0, 0.2433], ["C", 0.1667, 0.1667, 0.2433], ["C", 0.3333, 0.5, 0.2433], ["C", 0.5, 0.8333, 0.2433], ["C", 0.5, 0.3333, 0.2433], ["C", 0.6667, 0.6667, 0.2433], ["C", 0.8333, 0.0, 0.2433], ["C", 0.6667, 0.1667, 0.2433], ["C", 0.8333, 0.5, 0.2433], ["C", 0.0, 0.8333, 0.2433], ["C", 0.0, 0.3333, 0.2433], ["H", 0.1667, 0.6667, 0.2676], ["H", 0.3333, 0.0, 0.2676], ["H", 0.1667, 0.1667, 0.2676], ["H", 0.3333, 0.5, 0.2676], ["H", 0.5, 0.8333, 0.2676], ["H", 0.5, 0.3333, 0.2676], ["H", 0.6667, 0.6667, 0.2676], ["H", 0.8333, 0.0, 0.2676], ["H", 0.6667, 0.1667, 0.2676], ["H", 0.8333, 0.5, 0.2676], ["H", 0.0, 0.8333, 0.2676], ["H", 0.0, 0.3333, 0.2676], ["Ti", 0.2619, 0.7716, 0.7319], ["O", 0.8687, 0.7087, 0.6618], ["O", 0.6766, 0.4425, 0.7083], ["O", 0.1734, 0.8666, 0.6608], ["O", 0.1629, 0.7888, 0.8248], ["Ti", 0.5089, 0.3563, 0.687], ["Ti", 0.0068, 0.3754, 0.8372], ["N", 0.1557, 0.8277, 0.9605], ["O", 0.8378, 0.494, 0.9137], ["O", 0.5586, 0.8449, 0.9116], ["O", 0.0517, 0.9821, 0.824], ["O", 0.0981, 0.755, 0.714], ["Ti", 0.2039, 0.6415, 0.8055], ["O", 0.7793, 0.0904, 0.8942], ["O", 0.6146, 0.1314, 0.7678], ["O", 0.8723, 0.9308, 0.7054], ["Ti", 0.808, 0.3939, 0.694], ["O", 0.3639, 0.1672, 0.7784], ["O", 0.5812, 0.6004, 0.823], ["O", 0.6474, 0.3856, 0.8038], ["O", 0.8596, 0.6516, 0.7851], ["O", 0.9115, 0.4832, 0.731], ["O", 0.6576, 0.3282, 0.6599], ["O", 0.3307, 0.6425, 0.9626], ["O", 0.5195, 0.4712, 0.7613], ["Ti", 0.3502, 0.0226, 0.6798], ["O", 0.1699, 0.0259, 0.7105], ["O", 0.652, 0.8175, 0.9627], ["O", 0.4713, 0.1115, 0.8324], ["O", 0.1525, 0.6681, 0.7657], ["O", 0.8589, 0.7235, 0.7265], ["Ti", 0.1814, 0.4863, 0.9381], ["Ti", 0.5606, 0.0645, 0.7299], ["Ti", 0.4246, 0.5705, 0.7545], ["O", 0.0062, 0.2036, 0.7156], ["Ti", 0.3133, 0.6655, 0.8827], ["O", 0.6452, 0.8458, 0.6618], ["Ti", 0.1088, 0.1708, 0.8165], ["O", 0.0108, 0.322, 0.9111], ["O", 0.6558, 0.9418, 0.7207], ["Ti", 0.5416, 0.6729, 0.9338], ["N", 0.3371, 0.1795, 0.661], ["Ti", 0.4898, 0.7655, 0.6904], ["O", 0.1115, 0.1329, 0.77], ["O", 0.3069, 0.1404, 0.962], ["Ti", 0.7015, 0.5071, 0.9393], ["O", 0.8468, 0.6493, 0.963], ["O", 0.8573, 0.3468, 0.8607], ["Ti", 0.851, 0.7413, 0.8873], ["Ti", 0.8289, 0.0827, 0.6967], ["Ti", 0.3688, 0.5091, 0.8333], ["N", 0.6695, 0.6367, 0.9109], ["Ti", 0.6844, 0.9076, 0.8759], ["O", 0.415, 0.837, 0.8108], ["Ti", 0.2179, 0.0321, 0.7539], ["O", 0.4125, 0.8911, 0.7023], ["N", 0.8586, 0.915, 0.8814], ["O", 0.009, 0.2635, 0.7986], ["O", 0.3479, 0.9486, 0.7505], ["Ti", 0.9956, 0.7951, 0.8151], ["O", 0.1667, 0.3193, 0.6597], ["Ti", 0.9865, 0.844, 0.6902], ["O", 0.4888, 0.0215, 0.6562], ["Ti", 0.6558, 0.55, 0.7911], ["O", 0.0261, 0.5114, 0.962], ["Ti", 0.5646, 0.7769, 0.8112], ["O", 0.8404, 0.1544, 0.6594], ["O", 0.5025, 0.9936, 0.9629], ["N", 0.2043, 0.5318, 0.8487], ["O", 0.6516, 0.1958, 0.9169], ["O", 0.1603, 0.6311, 0.9108], ["Ti", 0.9639, 0.6528, 0.7481], ["O", 0.5687, 0.6599, 0.7132], ["N", 0.3577, 0.5904, 0.7964], ["O", 0.4782, 0.6945, 0.858], ["O", 0.8005, 0.1383, 0.9615], ["N", 0.0015, 0.9937, 0.961], ["O", 0.0167, 0.8053, 0.9098], ["O", 0.6898, 0.9315, 0.8335], ["O", 0.5125, 0.4895, 0.6599], ["O", 0.1331, 0.1141, 0.9045], ["Ti", 0.5286, 0.1983, 0.7954], ["O", 0.0261, 0.0115, 0.6606], ["Ti", 0.9877, 0.1306, 0.8921], ["O", 0.3423, 0.3257, 0.7083], ["O", 0.2282, 0.4166, 0.7526], ["Ti", 0.8343, 0.3167, 0.9018], ["O", 0.3573, 0.667, 0.7269], ["O", 0.5275, 0.5181, 0.9617], ["O", 0.8817, 0.7028, 0.8469], ["O", 0.3477, 0.5495, 0.9111], ["Ti", 0.1889, 0.2014, 0.6865], ["Ti", 0.0641, 0.2636, 0.7568], ["O", 0.7443, 0.2035, 0.7099], ["Ti", 0.3547, 0.9215, 0.8381], ["O", 0.9555, 0.4745, 0.6634], ["Ti", 0.0416, 0.6795, 0.9362], ["O", 0.3549, 0.6729, 0.6612], ["O", 0.0141, 0.5022, 0.8088], ["O", 0.0276, 0.2072, 0.8524], ["O", 0.3615, 0.8591, 0.8747], ["N", 0.6351, 0.7563, 0.7722], ["O", 0.2896, 0.3118, 0.8263], ["Ti", 0.6442, 0.0387, 0.9356], ["O", 0.171, 0.3473, 0.9631], ["Ti", 0.7243, 0.7934, 0.7328], ["Ti", 0.1427, 0.0047, 0.9397], ["O", 0.6618, 0.3535, 0.9639], ["O", 0.475, 0.1575, 0.7096], ["O", 0.0834, 0.8727, 0.7711]]}, "definitions": "The barrier for holes is the channel's valence edge less the insulator's, and that for electrons is the insulator's conduction edge less the channel's. By our own rule, the glass's valence edge passes over one filled level for every 20 anions, which in oxides usually puts it 0.2 to 0.7 eV under the highest, and with nitrogen can put it further. Its conduction edge passes over up to as many empty levels that are spread over fewer than ten atoms.", "run_times": ["r²SCAN and HSE06 on the channel's crystal (8 atoms): 8 s on 16 vCPUs (Intel Xeon).", "melt, quench and vibrations of the glass with PET-MAD, 6 runs (105 atoms): 2,280 to 2,873 s each on 4 vCPUs (AMD EPYC).", "r²SCAN relaxation of the glass in the DFT code, 6 runs (105 atoms): 161 to 489 s each on 16 vCPUs (AMD EPYC).", "levels of the glass in the DFT code, once with HSE06 and twice with dielectric-dependent PBE0, 6 runs (105 atoms): 326 to 529 s each on 16 vCPUs (AMD EPYC, Intel Xeon).", "melt and quench of the insulator on the channel with PET-MAD, 10 runs (278 atoms): 992 to 1,793 s each on 16 vCPUs (AMD EPYC, Intel Xeon).", "r²SCAN relaxation of the stack in the DFT code, 10 runs (374 atoms): 241 to 903 s each on 16 vCPUs (AMD EPYC, Intel Xeon)."]}